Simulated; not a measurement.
{"title": "A matched pair for the selective deposition of Mo: MoO₂Cl₂, with butanal as the inhibitor, on Ru(0001) and on HfO₂", "precursor": "MoO₂Cl₂ [dichlorodioxomolybdenum]", "inhibitor": "butanal", "co-reactant": "H₂ [hydrogen]", "series": ["Selective deposition: MoO₂Cl₂ [dichlorodioxomolybdenum], after butanal, on two surfaces. The first is each member in turn, and the second is amorphous HfO₂ with 6.7 OH per nm²", "Selective deposition: each precursor, after butanal, on two surfaces. The first is bare Ru(0001), and the second is amorphous HfO₂ with 6.7 OH per nm²", "Selective deposition: MoO₂Cl₂ [dichlorodioxomolybdenum], after each inhibitor, on two surfaces. The first is bare Ru(0001), and the second is amorphous HfO₂ with 6.7 OH per nm²"], "method": "Plane-wave PAW DFT, on periodic slabs. Learned potentials quenched any glass and proposed the poses and paths, and r²SCAN+rVV10 refined the lowest, so it gives the structures, bond lengths and charges. The other functionals' energies are single points on those structures, with hybrids only where the slab has a gap. A lower pose or path may exist, and only a few sorts of first reaction were searched. On a layer those were up to three sorts at what is left of the surface, and one attack on the inhibitor.", "known_errors": "Such calculations failed our test of whether they predict a measured selectivity. A kinetic rule, which we fixed beforehand, turned their energies into a call of growth on one surface, on the other, or with no selectivity. It was right for 22 of 50 published cases (44%), where always saying “no selectivity” is right for 25. Of the 25 selective cases it got 6 and had 3 backwards, and it called 9 of the other 25 selective. Where all the functionals agreed it was right for 19 of 38. On 24 further cases it got 11, as does that same guess. This tests the slabs, the energies and that rule together, and says nothing of any one energy's accuracy. The simpler comparisons of rates that are given here weren't tested themselves, and neither they nor the methods' agreement should be read as a forecast of whether or where a film grows. Each surface is one small, ideal patch, which is taken to stay as it is. A rate is that of the most reactive site that was found, however scarce, so a face with few such sites can seem as reactive as one with many. Steps, grain boundaries, dirt, later reactions, the precursor's decomposition in the gas and the growth of nuclei are left out, so a ratio of first steps' rates isn't a film's selectivity. This method's transition states missed our check against measurements: r²SCAN+rVV10 put 18 of 19, mostly of small molecules on silicon and metals, lower against the gas than experiments do, and was off by 0.38 eV on average (76% of their mean size, or 3.7 decades in a rate at 250 °C), and rev-vdW-DF2 by 0.30 eV (59%). A second check judged r²SCAN+rVV10's mean errors by pass marks that we fixed beforehand. Its measurements are mostly of small molecules, and its desorptions mostly of weakly bound ones, near 200 K. The 55 free-energy barriers to desorption from metals were 22% off, mostly too high, which passes, but is no better than guessing one value for all (rev-vdW-DF2 was 30% off, mostly too low, and misses). Without Au and Ag r²SCAN+rVV10's error is 32%, which would miss. The 31 on bare oxides and graphite were 18% off, which passes (rev-vdW-DF2 was 29% off, and misses). The 20 prefactors of desorption were 1.5 decades off, mostly too high, which only just passes, but is no better than guessing one value for all. The 16 free-energy barriers to a first reaction on metals were 26% off, mostly too low, which misses (rev-vdW-DF2 was 26% off, mostly too low, and misses). The 14 free-energy barriers to a layer's decomposition on metals were 51% off, mostly too high, which misses, and is no better than guessing one value for all (rev-vdW-DF2 was 50% off, and misses). The worst was four times too high, in a perfect layer that left its fragments no free site, and 3 more layers gave no value. The 10 chances that a precursor reacts at a collision were 4.2 decades off, too high in 8, which misses, and is no better than guessing one value for all (rev-vdW-DF2 was 4.0 decades off, too high in 8, and misses). About half of those references are our estimates from the dose that saturates a face, whereas the calculation is for its best site. The 12 chances that H₂ or CH₄ reacts at a collision with a metal were 1.6 decades off, too high in 12, which passes (rev-vdW-DF2 was 1.0 decades off, too high in 10, and passes). The 43 full layers' densities were 27% off, which misses. On metals the outcome was right for 42 of 43 molecules that react on heating, and 18 of 27 that leave whole, which misses. Another 5 of its slowest cases hadn't ended. No rate was checked for a precursor of Mo, Ru or Hf, on a native oxide, or for any precursor on a layer.", "definitions": "Energies are electronic ones, in eV, with no zero-point term. A binding energy, a top and a reaction energy count from the surface and the molecule apart, and are negative where they lie lower. A reaction's top is its highest saddle, or what stands in for one, and its products may lie higher still. Its barrier is that top above the whole molecule's bound state, as it's given. No barrier was searched between that state and the gas or a path's start, so the desorption barrier is taken as the binding's size. A reaction's values are those of the site where its path was followed, and its product may lie lower at another. A table of the fastest reaction's rates takes each method's own fastest at each temperature. But on a layer each reaction's way in from the gas was followed too, and gives the top where it's the harder step. A layer's loss counts from the intact layer, with any co-reactant apart. It's that of one of the better-held molecules, so a weaker one may go sooner, and the last ones later. A method that has no value for it is given r²SCAN+rVV10's in the fates. Those and the uptakes are a freshly dosed layer's, before any co-reactant. A star marks what is bound to the surface, and ·H a molecule or ligand that has taken up a hydrogen.", "rates": {"about": "Rates are by transition-state theory, from each named method's energies on r²SCAN+rVV10's structures, with a value for each temperature. The spread is the range of the methods' logarithms. rev-vdW-DF2 and optB88-vdW are close kin, so their agreement shows little. Gases are ideal, with their translation, rigid rotation, symmetry number and spin. Calculated vibrations are r²SCAN+rVV10's harmonic ones, of the whole molecule and of the surface's light atoms that it engages. A small imaginary one counts as real, and any under 50 cm⁻¹ is raised to that. Vibrations from the clean face are r²SCAN+rVV10's harmonic ones for the same sort of state without the inhibitor, so they leave out any entropy that crowding takes. Estimated vibrations come from a rule of ours, which turns a gas's rigid motions into soft vibrations and is fitted to calculated ones, so their prefactors are only typical ones. On 919 calculated states, most of them outside that fit, it misses the free energy's thermal part by 12% on average (about 13-fold in a rate at 280 °C), and by far more with bulky ligands, so it's shifted to match a like calculated state where there is one. Every site is taken to cover 0.2 nm², to match the calculated one, to ignore its neighbours and to trap each molecule that strikes it while it's empty. Desorption follows from that by detailed balance. “At once” marks a constant over kT/h, about 10¹³ s⁻¹, where this theory fails and no spread is given. A reaction's rate is how fast an unreacted site is converted for good, if that were its only reaction. A product can fall back until its by-product leaves, or until a further step uses it up, which is assumed to take a second. Only the time that a site spends unreacted is counted, so a rate can exceed that step's. A reaction with no barrier, whose product lies below the bound molecule, is taken straight from the gas, with no wait as that molecule, so its rate is an upper limit. A layer's group that leaves as a molecule counts as lost only once it's in the gas. An H atom that splits off an arriving molecule on a metal is assumed not to return. The rate includes the wait for a molecule, so it can't exceed the collisions, and methods that all reach that limit may still differ on the barrier. Tunnelling, other conformers and a weakly bound molecule's free gliding are left out, so the spread isn't the whole error. These are single steps on an ideal face, and not rates of growth.", "celsius": [250, 400, 550], "pressures_Pa": {"precursor": 10, "inhibitor": 100, "co-reactant": 100}}, "surfaces": {"Ru(0001)": {"is": "bare Ru(0001)", "work_function_eV": {"r²SCAN+rVV10": 5.15}}, "HfO₂": {"is": "amorphous HfO₂ with 6.7 OH per nm²", "note": "This is one patch of 1.2 nm² of one glass, whose sites differ from each other and from other patches'.", "slab's_band_edges_from_the_vacuum_eV": {"r²SCAN+rVV10": {"highest_filled": -5.69, "lowest_empty": -1.4}, "HSE06-D3(BJ)": {"highest_filled": -6.39, "lowest_empty": -1.07}}}}, "precursor_on_the_clean_surfaces": {"Ru(0001)": {"cell": "1.01 nm², 64 atoms before the gas, 3×3 k-points and 540 eV", "doubts": ["Some of these results are doubtful; see the notes after them."], "whole_molecule": {"held_by": "3 bonds between its Mo and the face's Ru, 2 bonds between its O and the face's Ru and 4 bonds between its Cl and the face's Ru", "shortest_distances_Å": {"its Mo to the face's Ru": 2.47, "its O to the face's Ru": 2.05, "its Cl to the face's Ru": 2.52}, "its_most_stretched_bond": "Mo–Cl, by 22%", "bader_charge_of_the_bound_molecule_e": -1.21, "binding_energy_eV": {"r²SCAN+rVV10": -3.66, "rev-vdW-DF2": -3.06, "optB88-vdW": -2.98, "spread": "0.68 eV (19%)"}, "vibrations": "calculated", "desorption": {"log10_prefactor_per_second_at_400_C": 17.5, "log10_rate_constant_per_second": {"r²SCAN+rVV10": [-16.5, -8.9, -4.1], "rev-vdW-DF2": [-10.8, -4.5, -0.5], "optB88-vdW": [-10.0, -3.8, 0.0], "spread": [6.5, 5.1, 4.1]}}}, "fastest_reaction_by_r²SCAN+rVV10_at_400_C": {"equation": "MoO₂Cl₂ → MoO₂Cl* + Cl*", "doubts": ["Some of these results are doubtful; see the notes after them."], "sort": "scission of its Mo–Cl bond", "bader_charge_of_the_gas's_atoms_at_its_end_e": -0.96, "reaction_energy_eV": {"r²SCAN+rVV10": -4.22, "rev-vdW-DF2": -3.64, "optB88-vdW": -3.57, "spread": "0.65 eV (15%)"}, "vibrations": "calculated", "notes_on_the_results": {"doubts": ["No barrier was found on the path to its product, so its rate is an upper limit.", "Its reaction energy is that of a lower form of the product, to which no way was calculated."]}}, "other_reactions": [{"equation": "MoO₂Cl₂ → MoOCl* + O* + Cl*, in which further bonds part too", "doubts": ["Some of these results are doubtful; see the notes after them."], "r²SCAN+rVV10": {"reaction_energy_eV": -3.7}, "notes_on_the_results": {"doubts": ["At 400 °C its product mostly falls back.", "One of its bonds parts where no saddle was located, so its saddle is that of another stage.", "Its saddle is very loose, or another motion's.", "Bonds other than its own changed too, and the energies include that."]}}], "notes_on_the_results": {"doubts": ["The bound molecule has a bond far longer than in the gas (Mo–Cl, by 22%), so it's only loosely called whole."]}}, "HfO₂": {"cell": "1.19 nm², 105 atoms before the gas, 1×1 k-points and 540 eV", "doubts": ["Some of these results are doubtful; see the notes after them."], "whole_molecule": {"held_by": "2 bonds between its Mo and the face's O, 1 bond between its O and the face's Hf, 1 hydrogen bond between its Cl and the face's H and 1 hydrogen bond between its O and the face's H", "shortest_distances_Å": {"its Mo to the face's O": 2.07, "its O to the face's Hf": 2.21, "its Cl to the face's H": 2.14}, "its_most_stretched_bond": "Mo–Cl, by 9%", "bader_charge_of_the_bound_molecule_e": -0.22, "binding_energy_eV": {"r²SCAN+rVV10": -1.92, "rev-vdW-DF2": -1.5, "optB88-vdW": -1.7, "HSE06-D3(BJ)": -1.88, "ωB97M-V": -1.86, "spread": "0.42 eV (22%)"}, "vibrations": "calculated", "desorption": {"log10_prefactor_per_second_at_400_C": 18.1, "log10_rate_constant_per_second": {"r²SCAN+rVV10": [0.8, 4.7, 7.1], "rev-vdW-DF2": [4.8, 7.8, 9.7], "optB88-vdW": [3.0, 6.4, 8.5], "HSE06-D3(BJ)": [1.3, 5.0, 7.4], "ωB97M-V": [1.4, 5.1, 7.5], "spread": [4.0, 3.1, 2.6]}}}, "fastest_reaction_by_r²SCAN+rVV10_at_400_C": {"equation": "O–H* + MoO₂Cl₂ → O–MoO₂Cl* + HCl", "doubts": ["Some of these results are doubtful; see the notes after them."], "sort": "exchange of its Cl with the face's O–H", "lengths_at_its_top_Å": {"O–H, parting": 1.37, "H–Cl, forming": 1.44, "Mo–O, forming": 1.89}, "reaction_energy_with_the_by_product_in_the_gas_eV": {"r²SCAN+rVV10": -1.02, "rev-vdW-DF2": -0.77, "optB88-vdW": -0.89, "HSE06-D3(BJ)": -1.1, "ωB97M-V": -1.01, "spread": "0.33 eV (32%)"}, "the_same_with_the_product_settled_to_a_lower_form_which_the_rates_do_not_use_eV": {"r²SCAN+rVV10": -1.22, "rev-vdW-DF2": -0.93, "optB88-vdW": -1.05, "HSE06-D3(BJ)": -1.31, "ωB97M-V": -1.21, "spread": "0.38 eV (31%)"}, "desorption_barrier_of_the_by_product_eV": {"r²SCAN+rVV10": 0.36, "rev-vdW-DF2": 0.33, "optB88-vdW": 0.36, "HSE06-D3(BJ)": 0.38, "ωB97M-V": 0.28, "spread": "0.10 eV (28%)"}, "vibrations": "calculated", "log10_prefactor_per_second_at_400_C": 12.4, "notes_on_the_results": {"doubts": ["An approximate top stands in for its transition state, so its rate is rough.", "Its top is a saddle that a separate search of ours found, and wasn't converged again here."]}}, "other_reactions": [{"equation": "MoO₂Cl₂ → MoO₂Cl* + Cl*", "doubts": ["Some of these results are doubtful; see the notes after them."], "r²SCAN+rVV10": {"reaction_energy_eV": -1.87}, "notes_on_the_results": {"doubts": ["At 400 °C its product mostly falls back.", "One of its bonds parts where no saddle was located, so its saddle is that of another stage.", "Its saddle is very loose, or another motion's."]}}, {"equation": "O–H* + MoO₂Cl₂ → O–MoOCl₂(OH)*", "doubts": ["Some of these results are doubtful; see the notes after them."], "r²SCAN+rVV10": {"reaction_energy_eV": -1.96}, "notes_on_the_results": {"doubts": ["At 400 °C its product mostly falls back.", "Its reaction energy is that of a lower form of the product, to which no way was calculated."]}}], "notes_on_the_results": {"doubts": ["D3's coefficients for Mo switch near these structures, by a step of about 0.09 eV for each such atom, so HSE06-D3(BJ)'s values are less sure."]}}}, "inhibitor_on_the_clean_surfaces": {"Ru(0001)": {"cell": "1.01 nm², 64 atoms before the gas, 3×3 k-points and 540 eV", "whole_molecule": {"held_by": "2 bonds between its C and the face's Ru, 2 bonds between its O and the face's Ru and 1 bond between its H and the face's Ru", "shortest_distances_Å": {"its C to the face's Ru": 2.16, "its O to the face's Ru": 2.12, "its H to the face's Ru": 1.82}, "its_most_stretched_bond": "C–O, by 12%", "bader_charge_of_the_bound_molecule_e": -0.56, "binding_energy_eV": {"r²SCAN+rVV10": -1.67, "rev-vdW-DF2": -1.35, "optB88-vdW": -1.28, "spread": "0.39 eV (23%)"}, "vibrations": "calculated", "desorption": {"log10_prefactor_per_second_at_400_C": 18.0, "log10_rate_constant_per_second": {"r²SCAN+rVV10": [2.3, 5.8, 8.0], "rev-vdW-DF2": [5.3, 8.2, 9.9], "optB88-vdW": [6.0, 8.7, 10.4], "spread": [3.7, 2.9, 2.4]}}}, "fastest_reaction_by_r²SCAN+rVV10_at_400_C": {"equation": "butanal → C₄H₇O* + H*, by C–H scission", "doubts": ["Some of these results are doubtful; see the notes after them."], "sort": "scission of one of its C–H bonds", "lengths_at_its_top_Å": {"C–H, parting": 1.49}, "bader_charge_of_the_gas's_atoms_at_its_end_e": -0.89, "reaction_energy_eV": {"r²SCAN+rVV10": -2.26, "rev-vdW-DF2": -1.88, "optB88-vdW": -1.74, "spread": "0.52 eV (23%)"}, "vibrations": "calculated", "log10_prefactor_per_second_at_400_C": 13.0, "notes_on_the_results": {"doubts": ["By r²SCAN+rVV10 at 400 °C its H could return within a second, so its rate holds only if that H is carried off.", "Its reaction energy is that of a lower form of the product, to which no way was calculated."]}}}, "HfO₂": {"cell": "1.19 nm², 105 atoms before the gas, 1×1 k-points and 540 eV", "whole_molecule": {"held_by": "1 bond between its O and the face's Hf", "shortest_distances_Å": {"its O to the face's Hf": 2.38}, "bader_charge_of_the_bound_molecule_e": 0.0, "binding_energy_eV": {"r²SCAN+rVV10": -1.22, "rev-vdW-DF2": -1.01, "optB88-vdW": -1.24, "HSE06-D3(BJ)": -1.23, "ωB97M-V": -1.28, "spread": "0.27 eV (22%)"}, "vibrations": "calculated", "desorption": {"log10_prefactor_per_second_at_400_C": 17.5, "log10_rate_constant_per_second": {"r²SCAN+rVV10": [7.1, 9.4, 10.9], "rev-vdW-DF2": [9.1, 11.0, 12.2], "optB88-vdW": [7.0, 9.3, 10.8], "HSE06-D3(BJ)": [7.0, 9.4, 10.9], "ωB97M-V": [6.5, 9.0, 10.5], "spread": [2.6, 2.0, 1.7]}}}, "fastest_reaction_by_r²SCAN+rVV10_at_400_C": {"equation": "butanal → C₄H₇O* + H*, as an enolate", "doubts": ["Some of these results are doubtful; see the notes after them."], "sort": "loss of a proton from the carbon next to its C=O", "lengths_at_its_top_Å": {"C–H, parting": 1.37, "H–O, forming": 1.28, "O–Hf, forming": 2.19}, "bader_charge_of_the_gas's_atoms_at_its_end_e": -0.1, "reaction_energy_eV": {"r²SCAN+rVV10": -0.99, "rev-vdW-DF2": -0.76, "optB88-vdW": -0.91, "HSE06-D3(BJ)": -1.02, "ωB97M-V": -0.86, "spread": "0.26 eV (26%)"}, "vibrations": "calculated", "log10_prefactor_per_second_at_400_C": 12.6, "notes_on_the_results": {"doubts": ["By r²SCAN+rVV10 at 400 °C its product mostly falls back, so its rate rests on the assumed further step, and would be higher if that is quicker.", "Its reaction energy is that of a lower form of the product, to which no way was calculated."]}}, "other_reactions": [{"equation": "butanal → butanal*, bound by its C and its O", "r²SCAN+rVV10": {"reaction_energy_eV": -0.92}, "notes_on_the_results": {"doubts": ["At 400 °C its product mostly falls back."]}}, {"equation": "O–H* + butanal → O–(butanal·H)*", "r²SCAN+rVV10": {"reaction_energy_eV": -0.75}, "notes_on_the_results": {"doubts": ["At 400 °C its product mostly falls back.", "A neighbouring proton served, and at the path's end its group hasn't got the reacting group's own in return."]}}]}}, "inhibitor_layers": {"Ru(0001)": {"form": "a layer of C₄H₇O from butanal, held by C–Ru and O–Ru bonds (butanal → C₄H₇O* + ½ H₂)", "molecules_in_the_cell": 6, "molecules_per_nm2": 3.8, "height_Å": 4.8, "bonds_to_the_face": {"C–Ru": {"for_each_molecule": 3.0, "mean_Å": 2.32}, "O–Ru": {"for_each_molecule": 1.5, "mean_Å": 2.18}}, "share_of_the_face_hidden_from_above": 0.96, "widest_opening_from_above_Å": 0.7, "widest_opening_with_one_missing_Å": 2.8, "energy_of_adding_the_first_eV": {"r²SCAN+rVV10": -1.62, "rev-vdW-DF2": -1.35, "optB88-vdW": -1.27, "spread": "0.35 eV (22%)"}}, "HfO₂": {"no_layer": "No layer was built, since by r²SCAN+rVV10 the whole molecule leaves within a second even at 100 °C, and no reaction that was found would leave a lasting product within an hour at 1 kPa and up to 400 °C."}}, "precursor_on_a_full_layer": {"Ru(0001)": {"cell": "1.57 nm², with 172 atoms in the slab and its layer, 2×2 k-points and a cutoff of 540 eV", "doubts": ["Some of these results are doubtful; see the notes after them."], "whole_molecule": {"held_by": "bonding of its Mo to an inhibitor's O and bonding of its Cl to the face's Ru", "shortest_distances_Å": {"its Cl to the face's Ru": 2.41, "its Mo to an inhibitor's O": 2.02}, "height_of_its_Mo_above_the_undisturbed_layer's_highest_heavy_atom_Å": -0.6, "bader_charge_of_the_bound_molecule_e": -0.18, "binding_energy_eV": {"r²SCAN+rVV10": -1.4, "rev-vdW-DF2": -1.09, "optB88-vdW": -1.36, "spread": "0.31 eV (22%)"}, "vibrations": "estimated", "desorption": {"log10_prefactor_per_second_at_400_C": 17.4, "log10_rate_constant_per_second": {"r²SCAN+rVV10": [5.1, 7.9, 9.6], "rev-vdW-DF2": [8.1, 10.2, 11.5], "optB88-vdW": [8.2, 9.9]}}}, "other_reactions": [{"equation": "MoO₂Cl₂ → MoO₂Cl* + Cl*", "doubts": ["Some of these results are doubtful; see the notes after them."], "r²SCAN+rVV10": {"reaction_energy_eV": -1.35}, "notes_on_the_results": {"doubts": ["Its top is a constrained structure, and no saddle.", "At 400 °C its product mostly falls back.", "No top was located before its product, and none is given. A constrained structure beyond that product stands in for one in its rates, which would be about the same without it.", "The search took the layer to a lower form. Relaxed alone in r²SCAN+rVV10, it lies 0.12 eV lower for the reaction's top and 0.12 eV lower for the products on the surface, and those energies count from it. No barrier to the layer's change was calculated."]}}, {"equation": "MoO₂Cl₂ → MoOCl₂* + O*", "doubts": ["Some of these results are doubtful; see the notes after them."], "r²SCAN+rVV10": {"reaction_energy_eV": -1.44}, "notes_on_the_results": {"doubts": ["At 400 °C its product mostly falls back.", "Its saddle wasn't followed down to the reactants and the products.", "Its own way in had a hump, which isn't counted, since in the learned potential another pose gets to the face more easily. No path between the two was searched.", "The search moved inhibitors by up to 4.1 Å across the face, and the energies include that. No barrier to those moves was calculated, so the layer may block more than this shows."]}}, {"equation": "MoO₂Cl₂ → its products* (Mo–Cl parted)", "doubts": ["Some of these results are doubtful; see the notes after them."], "r²SCAN+rVV10": {"reaction_energy_eV": -1.76}, "notes_on_the_results": {"doubts": ["No barrier was found.", "At 400 °C its product mostly falls back.", "That nothing hinders its way from the gas is the learned potential's finding alone.", "The search moved inhibitors by up to 2.2 Å across the face, and the energies include that. No barrier to those moves was calculated, so the layer may block more than this shows."]}}], "notes_on_the_results": {"doubts": ["The search took the layer to a lower form. Relaxed alone in r²SCAN+rVV10, it lies 0.12 eV lower for the bound precursor, and that energy counts from it. No barrier to the layer's change was calculated."]}}}, "precursor_on_a_layer_with_one_molecule_missing": {"Ru(0001)": {"cell": "1.57 nm², with 160 atoms in the slab and its layer, 2×2 k-points and a cutoff of 540 eV", "not_searched": ["No further reaction was searched, since in the learned potential the precursor reacts freely with the face itself."], "whole_molecule": {"held_by": "bonding of its Mo to the face's Ru, bonding of its O to the face's Ru and bonding of its Cl to the face's Ru", "shortest_distances_Å": {"its Mo to the face's Ru": 2.56}, "height_of_its_Mo_above_the_undisturbed_layer's_highest_heavy_atom_Å": -2.3, "bader_charge_of_the_bound_molecule_e": -1.08, "binding_energy_eV": {"r²SCAN+rVV10": -3.28, "rev-vdW-DF2": -2.73, "optB88-vdW": -2.78, "spread": "0.55 eV (17%)"}, "vibrations": "estimated", "desorption": {"log10_prefactor_per_second_at_400_C": 17.4, "log10_rate_constant_per_second": {"r²SCAN+rVV10": [-13.0, -6.2, -1.9], "rev-vdW-DF2": [-7.7, -2.0, 1.5], "optB88-vdW": [-8.2, -2.4, 1.2], "spread": [5.3, 4.2, 3.4]}}}, "fastest_reaction_by_r²SCAN+rVV10_at_400_C": {"equation": "MoO₂Cl₂ → MoO₂Cl* + Cl*", "doubts": ["Some of these results are doubtful; see the notes after them."], "sort": "scission of its Mo–Cl bond", "reaction_energy_eV": {"r²SCAN+rVV10": -2.9, "rev-vdW-DF2": -2.53, "optB88-vdW": -2.71, "spread": "0.37 eV (13%)"}, "vibrations": "from the clean face and estimated", "notes_on_the_results": {"doubts": ["No barrier was found on the path to its product. By r²SCAN+rVV10 at 400 °C its product mostly falls back, so its rate rests on the assumed further step, and would be higher if that is quicker, as when its parts move apart on the metal or one of them desorbs.", "That nothing hinders its way from the gas is the learned potential's finding alone.", "The search moved inhibitors by up to 2.8 Å across the face, and the energies include that. No barrier to those moves was calculated, so the layer may block more than this shows."]}}, "other_reactions": [{"equation": "MoO₂Cl₂ → its products* (Mo–Cl parted)", "doubts": ["Some of these results are doubtful; see the notes after them."], "r²SCAN+rVV10": {"reaction_energy_eV": -2.09}, "notes_on_the_results": {"doubts": ["No barrier was found.", "At 400 °C its product mostly falls back.", "That nothing hinders its way from the gas is the learned potential's finding alone."]}}]}}, "comparison": {"about": "These are calculated steps on ideal slabs, and no forecast of whether or where a film grows, even where the methods agree. A rule that we built on such steps called 22 of 50 published cases of selective deposition rightly (44%), where always saying “no selectivity” gets 25. What follows comes from the same states as the rates above. The precursor's uptake is how often an empty site gains it for at least a second. Where the bound molecule stays that long, every collision is assumed to count, less any that a calculated saddle before that state turns back. Otherwise it's the collisions times the chance of its likeliest reaction that leaves its central atom there. It has a range where a product can fall back or carry that atom off, or where the whole molecule, if it ignored its neighbours, would fill most sites but leaves within a second, as the further step that uses that state up takes a second or no time. Where r²SCAN+rVV10 has a by-product leave within that second, its calculated exit is the further step, and gives no range. By our own criterion the inhibitor stays where a lone molecule takes the layer's form within 100 s at 100 Pa, and then can't return to the gas within a second. A form that loses an H to a metal, or an acidic one to a bare metallic nitride's N or a metal's adsorbed O (whose hop to the metal is assumed), stays instead unless it's over 0.2 eV uphill in free energy, with that H adsorbed or gone as H₂ at 0.1 Pa, and always where we lack the H's energy. The layer is then taken to be complete, unless heat removes one of its molecules, or takes one over the top of a scission on a metal (other than a β hydrogen's), within a second, which may only thin it, and the precursor then has no rate. Nor has it where a form that wouldn't last crosses such a top, or loses one of two fragments other than H, sooner than it returns to the gas. Otherwise, where no form stays the surface is taken to be clean, though a few molecules may still break there, and where only another form does, whose layer wasn't calculated, the precursor has no rate. A layer is full by our own cut-off on what a further molecule gains, and a missing molecule's site is as it was before the inhibitor came. Further bonds, cross-links and reactions of a molecule's leftover ligands are left out, and only a few sorts of loss were searched. A form that has given off a by-product is assumed not to return, though on a hydroxylated oxide it might, by taking a neighbouring OH's proton.", "the_inhibitor's_fate": {"Ru(0001)": {"note": "These leave out its decomposition, which has no calculated rate.", "r²SCAN+rVV10": ["stays unless it decomposes", "stays unless it decomposes", "stays unless it decomposes"], "rev-vdW-DF2": ["stays unless it decomposes", "stays unless it decomposes", "stays unless it decomposes"], "optB88-vdW": ["stays unless it decomposes", "stays unless it decomposes", "stays unless it decomposes"]}, "HfO₂": {"r²SCAN+rVV10": ["doesn't stay", "doesn't stay", "doesn't stay"], "rev-vdW-DF2": ["doesn't stay", "doesn't stay", "doesn't stay"], "optB88-vdW": ["doesn't stay", "doesn't stay", "doesn't stay"], "HSE06-D3(BJ)": ["doesn't stay", "doesn't stay", "doesn't stay"], "ωB97M-V": ["doesn't stay", "doesn't stay", "doesn't stay"]}}, "log10_of_the_precursor's_uptake_on_Ru(0001)_over_that_on_HfO₂": {"without the inhibitor": {"r²SCAN+rVV10": [0.0, 0.0, 0.0], "rev-vdW-DF2": [0.0, 0.0, 0.1], "optB88-vdW": [0.0, 0.0, 0.0], "spread": [0.0, 0.0, 0.1]}}, "at_400_C": {"the inhibitor": "By r²SCAN+rVV10, on Ru(0001) the inhibitor stays unless it decomposes, and on HfO₂ it doesn't stay. On Ru(0001) the layer's form lasts only if the H that it loses is carried off. On Ru(0001) no rate is given for the layer's loss by heat or H₂. On HfO₂ the inhibitor might stay by a reaction that was only partly calculated.", "without the inhibitor": "By r²SCAN+rVV10, on Ru(0001) the precursor binds by 3.7 eV and stays, and is assumed to be taken up at every collision, which is an upper limit, as any barrier on its way in is left out. On Ru(0001) its bound state already has a bond far longer than in the gas, and so is partly reacted. On HfO₂ the precursor is taken up by reacting (O–H* + MoO₂Cl₂ → O–MoO₂Cl* + HCl), at very roughly 10^4 s⁻¹. On HfO₂ the top is approximate, so the rate is rough. Its calculated uptake is within tenfold on the two by all 3 methods. It's over 1 s⁻¹ on both by all 3 methods."}}}